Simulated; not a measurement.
{"formula": "PdCr2Ta4Se12", "space_group": "C2/m", "property": "relaxed structure and formation energy", "method": {"name": "r²SCAN+rVV10", "program": "dft", "known_error": "On layered crystals in our tests, it missed measured formation enthalpies by 0.08 eV per atom and volumes by 1.9% on average. Its competing phases and elements may have used any of our builds. Put on one zero, their energies agreed within 0.13 meV per atom in nine of ten, but about one magnetic run in fifty ended in another state."}, "notes": ["The values with spin–orbit coupling rest on a further run, with no atom moved and the spins started along c. All the others leave it out.", "The hull is built from a list of measured and predicted phases of these elements, in the same method. Most of those were relaxed by a learned potential and then loosely by DFT, which in a few left the potential's cell as it was.", "In our tests the cohesive energies of 22 transition metals missed by 0.4 eV per atom on average, and a compound carries its elements' errors in proportion.", "The states at the Fermi level are averaged over about 0.1 eV.", "A label such as Ta1 counts that element's sites, in the structure's order.", "Our list of phases has no other structure of this formula, so none was compared.", "Without a U, r²SCAN+rVV10 can turn an insulating sulfide or selenide with moments into a metal, as r²SCAN did GaV₄S₈ in our tests, though most such metals had no gap in HSE06 either.", "r²SCAN+rVV10 can give a metal moments that are too large, or that the real one lacks, and can choose the wrong order."], "caution": "Some of these results are doubtful; see the notes after them.", "structure": {"cell": {"a": 13.456, "b": 3.484, "c": 18.76, "beta": 106.09}, "sites": [["Pd", "2a", 0, 0, 0], ["Cr", "4i", 0.0272, 0, 0.287], ["Ta", "4i", 0.3327, 0, 0.5779], ["Ta", "4i", 0.4875, 0, 0.8487], ["Se", "4i", 0.0246, 0, 0.4153], ["Se", "4i", 0.12, 0, 0.9224], ["Se", "4i", 0.1357, 0, 0.1174], ["Se", "4i", 0.314, 0, 0.4361], ["Se", "4i", 0.3402, 0, 0.7187], ["Se", "4i", 0.3967, 0, 0.2403]], "relaxed_in": "r²SCAN+rVV10", "before_relaxation": {"source": "a calculated one from the Open Quantum Materials Database", "space_group": "C2/m", "cell": {"a": 14.161, "b": 3.482, "c": 19.5, "beta": 110.8}, "sites": [["Pd", "2a", 0, 0, 0], ["Cr", "4i", 0.0434, 0, 0.2835], ["Ta", "4i", 0.3276, 0, 0.5802], ["Ta", "4i", 0.4764, 0, 0.8507], ["Se", "4i", 0.0292, 0, 0.4027], ["Se", "4i", 0.1105, 0, 0.9261], ["Se", "4i", 0.1414, 0, 0.1196], ["Se", "4i", 0.3181, 0, 0.4435], ["Se", "4i", 0.3289, 0, 0.717], ["Se", "4i", 0.4147, 0, 0.2315]]}}, "values": {"formation_energy_eV_per_atom": -0.802, "energy_above_hull_meV_per_atom": 61, "cohesive_energy_eV_per_atom": 4.89, "band_gap_eV": 0.0, "states_at_fermi_level_per_eV_per_atom": 0.25, "unenhanced_sommerfeld_coefficient_mJ_per_K2_per_mol_of_atoms": 0.59, "density_g_per_cm3": 7.4, "volume_Å3_per_atom": 22.24, "magnetic_order": "ferromagnetic", "kind_of_order_is_decided_in_this_method": false, "net_moment_μB_per_formula_unit": 6.31, "formation_energy_with_spin_orbit_eV_per_atom": -0.8, "band_gap_with_spin_orbit_eV": 0.0, "states_at_fermi_level_with_spin_orbit_per_eV_per_atom": 0.25, "dimensions_of_bonding": 2, "is_polar": false, "nearest_neighbours_Å": {"Cr–Se": 2.42, "Pd–Se": 2.44, "Ta–Se": 2.57}, "neighbours": {"Pd": "4 Se (2 at 2.44 and 2 at 2.46 Å) and 4 Ta at 3.29 Å [PdSe₄ square, angles 85 to 95°]", "Cr": "5 Se (1 at 2.42, 2 at 2.46 and 2 at 2.52 Å) and 4 Ta (2 at 3.05 and 2 at 3.22 Å) [CrSe₅ square pyramid]", "Ta1": "6 Se at 2.57 to 2.62 Å and 2 Cr at 3.22 Å [TaSe₆ octahedron, angles 84 to 98°]", "Ta2": "6 Se (1 at 2.58, 4 at 2.60 and 1 at 2.68 Å), 2 Cr at 3.05 Å, 2 Pd at 3.29 Å and 2 Ta at 3.48 Å [TaSe₆ trigonal prism]", "Se1": "1 Cr at 2.42 Å and 2 Ta at 2.57 Å", "Se2 and Se3": "1 Pd at 2.44 to 2.46 Å and 2 Ta at 2.60 Å", "Se4": "3 Ta (2 at 2.59 and 1 at 2.60 Å)", "Se5": "2 Cr at 2.52 Å and 2 Ta at 2.62 and 2.68 Å", "Se6": "2 Cr at 2.46 Å and 1 Ta at 2.58 Å"}, "shortest_distances_of_other_pairs_Å": {"Pd–Pd": 3.48, "Cr–Cr": 3.48}, "lowest_mixture_of_other_formulas": [{"formula": "TaSe2", "space_group": "P6_3/mmc", "share_of_atoms": 0.386, "formation_energy_eV_per_atom": -0.938, "structure_is_from": "the Materials Project"}, {"formula": "Cr2Se3", "space_group": "R-3", "share_of_atoms": 0.234, "formation_energy_eV_per_atom": -0.834, "structure_is_from": "the Materials Project"}, {"formula": "Ta2Pd3Se8", "space_group": "Pbam", "share_of_atoms": 0.228, "formation_energy_eV_per_atom": -0.7, "structure_is_from": "the Materials Project"}, {"formula": "CrTa4Se8", "space_group": "P6_3/mmc", "share_of_atoms": 0.152, "formation_energy_eV_per_atom": -0.96, "structure_is_from": "the Materials Project"}], "energy_above_that_mixture_meV_per_atom": 61}, "notes_on_the_results": {"notes": ["DFT reaches this structure both by itself and after a learned potential has taken the relaxation's first steps. No distortion of lower symmetry was looked for, except any that an order of spins or orbitals brings, so the crystal may be unstable against one.", "Through its 4 Se, Pd shares edges with 4 Ta. Through its 5 Se, Cr shares edges with 2 Cr and 4 Ta. Through its 6 Se, Ta1 shares edges with 2 Cr and 4 Ta, and a corner with 1 Ta (Ta–Se–Ta 137°). Through its 6 Se, Ta2 shares edges with 2 Pd, 2 Cr and 2 Ta, and a corner with 1 Ta (Ta–Se–Ta 137°).", "The strongest bonds, judged by their lengths, form layers, and the shortest contact between those is Se–Se at 3.42 Å.", "The formation energy is relative to fcc Pd (ferromagnetic in r²SCAN+rVV10, unlike the real metal; the moments lower that metal by about 10 meV per Pd atom), antiferromagnetic bcc Cr, bcc Ta and trigonal Se.", "The magnetic order is undecided, since the lowest states are too close to rank with confidence."]}, "run_times": {"relaxation_and_ground_state": ["The learned potential PET-OMat, first guess at the structure, which DFT may not use (19 atoms): 8 s on 4 vCPUs (Intel Xeon).", "r²SCAN+rVV10 single point, 26 runs: from 11 s (19 atoms, 40 k-points, spin-polarised) to 6.9 min (76 atoms, 24 k-points, spin-polarised, light settings) on 16 vCPUs, summing to 33 min.", "r²SCAN+rVV10 relaxation, 8 runs (spin-polarised): from 28 s (19 atoms, 48 k-points, 5 steps) to 6.2 min (38 atoms, 160 k-points, 7 steps) on 16 vCPUs, summing to 15 min.", "r²SCAN+rVV10 single point with band energies (19 atoms, 320 k-points, bands at 177 k-points, spin-polarised): 93 s on 16 vCPUs (AMD EPYC).", "r²SCAN+rVV10 single point with density of states (19 atoms, 48 k-points, 384-point k-mesh for the density of states, spin-polarised): 86 s on 16 vCPUs (Intel Xeon).", "r²SCAN+rVV10+SOC single point with density of states (19 atoms, 48 k-points, 384-point k-mesh for the density of states): 3.3 min on 16 vCPUs (Intel Xeon).", "Together these used 15 vCPU-hours."]}}